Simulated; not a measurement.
{"formula": "HgF2", "space_group": "Fm-3m", "property": "relaxed structure and ground state", "method": {"name": "RPBE", "program": "dft", "in_general": "The crystal is relaxed with density functional theory in a plane-wave PAW code, using RPBE, a GGA functional, with spin. DFT starts from a learned potential's guess (PET-MAD or PET-OMat) where that lies near the starting structure, and from the starting structure too where the guess goes far. A few collinear magnetic orders are tried wherever a moment survives, and the relaxation keeps the starting symmetry unless such an order lowers it. All this is at 0 K, for perfectly ordered crystals, without zero-point energy, spin–orbit coupling, a Hubbard U or long-range dispersion forces."}, "structure": {"cell": {"a": 5.741}, "sites": [["Hg", "4a", 0, 0, 0], ["F", "8c", 0.25, 0.25, 0.25]], "relaxed_in": "RPBE", "starting_structure": "a measured one from the Crystallography Open Database", "before_relaxation": {"space_group": "Fm-3m", "cell": {"a": 5.54}, "sites": [["Hg", "4a", 0, 0, 0], ["F", "8c", 0.25, 0.25, 0.25]]}}, "values": {"volume_Å3_per_atom": 15.77, "density_g_per_cm3": 8.38, "formation_energy_eV_per_atom": -1.211, "band_gap_eV": 1.02, "least_direct_gap_eV": 1.07, "magnetic_order": "none"}, "measured": ["Measured at an unlisted temperature: a = 5.540 Å (Ebert and Woitinek, Zeitschrift für anorganische und allgemeine Chemie, 1933; COD 1010580). Cells that old were often given in kX units, and so may be 0.2% too short. The relaxed volume is 11.3% larger."], "notes_on_the_results": {"notes": ["Relaxed HgF₂: space group Fm-3m, 3 atoms in the primitive cell, 15.77 Å³ per atom, 8.38 g/cm³", "Neighbours: Hg has 8 F at 2.49 Å [HgF₈ cube]. F has 4 Hg at 2.49 Å.", "Formation energy: −1.211 eV per atom, from fcc Hg (space group Fm-3m, not its usual form) and F₂ molecules.", "Magnetism: no moments survive from a start with parallel spins.", "Band gap (RPBE): 1.02 eV, indirect, from W to Γ. The least direct gap is 1.07 eV, at Γ."]}, "run_times": {"this_calculation": ["RPBE single point (3 atoms, 6×6×6 k-mesh, spin-polarised): 2 s on 4 vCPUs (AMD EPYC).", "RPBE relaxation, 2 runs (3 atoms): 1 s (9×9×9 k-mesh, 2 steps) and 4 s (6×6×6 k-mesh, 7 steps) on 4 vCPUs (AMD EPYC).", "RPBE single point with band energies, 2 runs (3 atoms, 6×6×6 k-mesh): 1 s (bands at 52 k-points) and 1 s (bands at 12 k-points) on 4 vCPUs (AMD EPYC).", "Together these used 36 vCPU-seconds."]}}